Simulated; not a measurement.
{"formula": "NaLiBaGeS4", "space_group": "I-4", "property": "effective masses", "method": {"name": "r²SCAN without spin–orbit coupling or phonons, as the bare bands' conductivity masses, averaged over each edge's carriers at 300 K", "program": "The DFT code and BoltzTraP2 26.3.1", "known_error": "In our tests against HSE06 with spin–orbit coupling, r²SCAN's mean masses were 8% off for the electrons of 12 semiconductors and 13% off for the holes of nine, which were mostly too light."}, "notes": ["A carrier's mass is the harmonic mean over directions.", "The distance to the next band is the least at one k-point, among the states within 0.1 eV of the edge.", "Coordinates of k are in the reciprocal axes of the conventional cell.", "The remaining notes are on the crystal's structure and ground state.", "The gap in r²SCAN is typically 20 to 30% too narrow, by our tests."], "structure": {"cell": {"a": 6.873, "c": 8.029}, "sites": [["Na", "2a", 0, 0, 0], ["Li", "2b", 0, 0, 0.5], ["Ba", "2c", 0, 0.5, 0.25], ["Ge", "2d", 0, 0.5, 0.75], ["S", "8g", 0.1716, 0.2953, 0.5939]], "relaxed_in": "r²SCAN", "starting_structure": "a calculated one from the Open Quantum Materials Database"}, "values": {"electron_mass_mₑ": 0.54, "electron_masses_by_direction_mₑ": {"in the ab plane": 0.62, "along c": 0.44}, "electron_density_of_states_mass_mₑ": 0.54, "effective_density_of_conduction_states_at_300_K_per_cm3": 9.9e+18, "conduction_bottom_at": "zone-boundary point k = (0, 0, 1)", "distance_to_the_next_conduction_band_eV": 1.97, "hole_mass_mₑ": 1.6, "hole_masses_by_direction_mₑ": {"in the ab plane": 1.4, "along c": 2.0}, "hole_density_of_states_mass_mₑ": 1.6, "effective_density_of_valence_states_at_300_K_per_cm3": 4.9e+19, "valence_top_at": "zone-boundary point k = (0, 0, 1)", "distance_to_the_next_valence_band_eV": 0.25}, "ground_state": {"method": "r²SCAN", "program": "dft", "energy_above_hull_meV_per_atom": 0, "magnetic_order": "none"}, "run_times": {"this_property": ["r²SCAN single point with band energies, 3 runs (8 atoms, 4×4×4 k-mesh): from 9 s (bands at 24 k-points) to 13 s (bands at 121 k-points) on 4 vCPUs (Intel Xeon), summing to 32 s.", "r²SCAN single point with band energies, 3 runs (8 atoms, 4×4×4 k-mesh): from 10 s (bands at 191 k-points) to 12 s (bands at 320 k-points) on 16 vCPUs (Intel Xeon), summing to 34 s.", "BoltzTraP2, band interpolation and Boltzmann transport (8 atoms, 4 bands, 358 irreducible k-points): 13 s on 4 vCPUs (AMD EPYC).", "Together these used 12 vCPU-minutes."]}}